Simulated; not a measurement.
{"formula": "FeS2", "space_group": "Pnnm", "property": "infrared spectrum", "method": {"name": "r²SCAN, from the harmonic vibrations at Γ and the Born charges", "program": "dft", "known_error": "In our tests of r²SCAN on 200 measured infrared and Raman lines of 41 crystals, half of the frequencies were within 1.6% and nine in ten within 7%, soft ones worst, but no intensity was compared with a measurement."}, "notes": ["By symmetry, the optical modes are 2Ag + 2B1g + B2g + B3g, seen in Raman spectra alone; B1u + 3B2u + 3B3u, seen in infrared spectra alone; and 2Au, seen in neither.", "The lines are at their harmonic, transverse frequencies. Stability away from Γ wasn't calculated. Only some are described one by one, mostly the strongest. Intensities are areas, averaged over directions and for a mole of the formula as it's written. A relative one has the largest as 100, and is null where symmetry forbids the line. Brackets give the direction of the field that is absorbed. Only the main shares of the kinetic energy are given. A line with no motion named may still stretch bonds.", "The remaining notes are on the crystal's structure and ground state.", "The gap in r²SCAN is typically 20 to 30% too narrow, by our tests."], "values": {"infrared_active_lines": 7, "strongest_line_cm-1": 406, "its_intensity_km_per_mol": 504, "total_intensity_km_per_mol": 1225, "highest_polar_longitudinal_frequency_cm-1": 456, "lines": [{"frequency_cm-1": 212, "symmetry": "Au", "relative_intensity": null, "raman_active": false, "kinetic_energy": "Fe 78%, S 22%"}, {"frequency_cm-1": 292, "symmetry": "B3u (∥ a)", "relative_intensity": 9, "raman_active": false, "kinetic_energy": "Fe 90%"}, {"frequency_cm-1": 331, "symmetry": "B2u (∥ b)", "relative_intensity": 12, "raman_active": false, "kinetic_energy": "S 71%, Fe 29%"}, {"frequency_cm-1": 373, "symmetry": "B3u (∥ a)", "relative_intensity": 1, "raman_active": false, "kinetic_energy": "S 96%", "motion": "stretches Fe–S"}, {"frequency_cm-1": 383, "symmetry": "B3u (∥ a)", "relative_intensity": 73, "raman_active": false, "kinetic_energy": "Fe 60%, S 40%"}, {"frequency_cm-1": 406, "symmetry": "B2u (∥ b)", "relative_intensity": 100, "raman_active": false, "kinetic_energy": "Fe 53%, S 47%", "motion": "stretches Fe–S"}, {"frequency_cm-1": 408, "symmetry": "B1u (∥ c)", "relative_intensity": 49, "raman_active": false, "kinetic_energy": "Fe 53%, S 47%", "motion": "stretches Fe–S"}, {"frequency_cm-1": 458, "symmetry": "B1g", "relative_intensity": null, "raman_active": true, "kinetic_energy": "S 100%", "motion": "stretches Fe–S"}], "all_absorbing_lines_cm-1": [257, 292, 331, 373, 383, 406, 408], "their_relative_intensities": [0, 9, 12, 1, 73, 100, 49]}, "structure": {"cell": {"a": 4.431, "b": 5.4, "c": 3.379}, "sites": [["Fe", "2a", 0, 0, 0], ["S", "4g", 0.201, 0.3778, 0]], "relaxed_in": "r²SCAN", "starting_structure": "a measured one from the Crystallography Open Database"}, "measured": ["The measured highest zone-centre phonon that isn't an LO mode is 455 cm⁻¹ (quoted by Gudelli et al., arXiv:1311.1572, 2013).", "A measured frequency includes anharmonicity, which a harmonic one leaves out, and a mode that the measurement doesn't see can lie higher."], "ground_state": {"method": "r²SCAN", "program": "dft", "energy_above_hull_meV_per_atom": 0, "magnetic_order": "none"}, "notes_on_the_results": {"notes": ["The measured lines, matched by symmetry and order, are as quoted by Gudelli et al. (arXiv:1311.1572).", "The Born charges, as means over directions and each element's atoms, are −3.45 for Fe and 1.73 for S."]}, "run_times": {"this_property": ["r²SCAN DFPT Γ-point phonons, permittivity and Born charges with their ground state (6 atoms, 200 k-points, 800-point k-mesh for the field's response in a reduced basis): 1.8 min on 16 vCPUs (AMD EPYC)."]}}